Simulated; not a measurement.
{"formula": "Ca2MnPt2", "space_group": "Immm", "property": "orbital make-up of the electronic states", "method": {"name": "r²SCAN, with Löwdin's projections of the states", "program": "our DFT code", "known_error": "In our tests on 61 crystals, our DFT code and VASP agreed within 0.05 eV on a centre and 1 point on a share nine times in ten, but another choice of orbitals often changes a share by 10 to 60% of itself, and typically moves a centre by 0.1 eV, or by 0.3 for an early metal's d and 0.7 for a metal's p."}, "notes": ["Our DFT code projects the states on free atoms' orbitals, made orthogonal by Löwdin's method, and our own script averages over energy, so counts and shares are approximate.", "A shell's centre is the mean energy of the middle 80% of its filled states, over all its element's atoms, and its marks are the means around their 10% and 90% points. Its count includes its share of the bonds, so a formally empty shell has one too.", "Energies are from the Fermi level, and states are counted down to −12 eV. A shell may have gaps between its marks, so its centre is a mean and needn't be a level. Weight in a distant band can pull a mark far out, and the centre too.", "Densities of states are of both spins, and are converged to about 5%, except beside narrow peaks and in dips. Those at the Fermi level are averaged over about 0.1 eV, so beside a steep edge they take in its tail.", "The empty d shell of Ca is projected on for the shares, and not for the counts.", "The d shell of Ca is wide enough to take in part of the neighbours' states, so its weight at the Fermi level can be too high.", "These states are calculated without spin–orbit coupling, which would split Pt 5d.", "The remaining notes are on the crystal's structure and ground state.", "r²SCAN can give a metal moments that are too large, or that the real one lacks, and can choose the wrong order."], "caution": "Some of these results are doubtful; see the notes after them.", "structure": {"cell": {"a": 4.281, "b": 5.681, "c": 8.827}, "sites": [["Ca", "4i", 0, 0, 0.2997], ["Mn", "2b", 0, 0.5, 0.5], ["Pt", "4g", 0, 0.2622, 0]], "relaxed_in": "r²SCAN", "starting_structure": "a calculated one, made by putting other elements into a structure from the Materials Project or the Crystallography Open Database and relaxing it with the learned potential PET-OMat"}, "values": {"filled_shells": {"Mn 3d": {"electrons_per_atom": 5.5, "centre_eV": -3.55, "lower_mark_eV": -4.8, "upper_mark_eV": -1.7}, "Pt 5d": {"electrons_per_atom": 9.3, "centre_eV": -3.36, "lower_mark_eV": -4.6, "upper_mark_eV": -1.9}}, "states_at_the_fermi_level_per_eV_per_atom": 0.47, "mean_states_per_eV_per_atom_in_ranges_from_the_fermi_level": {"−1.5 to 0 eV": 0.39, "−0.3 to 0 eV": 0.44, "0 to 0.3 eV": 0.43, "0 to 1.5 eV": 0.69}, "shares_at_the_fermi_level_percent": {"Ca 3d": 28, "Mn 3d": 15, "Pt 5d": 12, "the rest": 45}, "states_at_the_fermi_level_per_eV_per_atom_of_its_element": {"Ca 3d": 0.32, "Mn 3d": 0.36, "Pt 5d": 0.14}}, "ground_state": {"method": "r²SCAN", "program": "our DFT code", "energy_above_hull_meV_per_atom": 0, "magnetic_order": "antiferromagnetic"}, "notes_on_the_results": {"notes": ["Within 1.5 eV of the Fermi level the density of states, per eV and atom and averaged over about 0.1 eV, is highest (1.06) at the upper end of that range. Within 1.5 eV of the Fermi level it is lowest (0.32) at −0.65 eV.", "The rest of the states lies in shells that aren't named, such as most elements' outer s, or in no orbital, as between the atoms. At the Fermi level it is so large that the named shells are a poor description. Most metals' empty p shells aren't projected on, so their neighbours' counts and shares take in part of that weight.", "The remaining notes are on the crystal's structure and ground state.", "In its magnetic order, a distortion shifts atoms by up to 0.01 Å, which is averaged out in the structure that is given."]}, "run_times": {"this_property": ["Our DFT code, r²SCAN single point with density of states, 2 runs (20 atoms, 140 k-points, 819-point k-mesh for the density of states, spin-polarised): 6.8 to 7.5 min each on 16 vCPUs (AMD EPYC).", "Of these, the runs added for the analysis of the shells (methods run: r²SCAN) used 1.8 vCPU-hours.", "Of these, the runs added for the analysis of the Fermi level (methods run: r²SCAN) used 2.0 vCPU-hours.", "A calculation may also rest on runs that weren't added for it."]}}